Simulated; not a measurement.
{"formula": "Pt3Sn", "space_group": "Pm-3m", "property": "Raman spectrum", "method": {"name": "harmonic modes at Γ, from force constants by perturbation theory in r²SCAN", "program": "The DFT code, with our own scripts for the modes and their symmetries", "known_error": "In our tests on 8 metals, half of 23 measured Raman lines were met within 2.1%, but three were 13 to 15% off."}, "notes": ["The k-points can move a metal's low modes far: in our tests a denser mesh raised one by half in one metal, and made a large imaginary one real in another.", "The values leave out spin–orbit coupling."], "caution": "Some of these results are doubtful; see the notes after them.", "values": {"lines_allowed_by_symmetry": 0, "strongest_line_cm-1": null, "strongest_line_percent_of_area": null, "strongest_line_efficiency_1e-9_per_cm_per_sr": 0, "total_efficiency_1e-9_per_cm_per_sr": 0, "lines": [], "optical_modes_by_where_symmetry_allows_them": {"infrared": "2T1u", "neither Raman nor infrared": "T2u"}}, "structure": {"cell": {"a": 4.025}, "sites": [["Pt", "3c", 0, 0.5, 0.5], ["Sn", "1a", 0, 0, 0]], "relaxed_in": "r²SCAN", "starting_structure": "a measured one from the Crystallography Open Database"}, "ground_state": {"method": "r²SCAN", "program": "dft", "energy_above_hull_meV_per_atom": 0, "magnetic_order": "none"}, "notes_on_the_results": {"notes": ["There is no first-order Raman line. Weaker scattering by pairs of phonons isn't calculated.", "Its harmonic spectrum, by frozen waves, has a mode of 10i cm⁻¹ at R, so the crystal may distort at 0 K, and all of this is for the undistorted structure.", "The remaining notes are on the crystal's structure and ground state.", "Spin–orbit coupling takes the ground state's density of states at the Fermi level from 0.30 to 0.37 per eV per atom."]}, "run_times": {"this_property": ["r²SCAN DFPT Γ-point phonons with their ground state (4 atoms, 3,456 k-points): 3.9 min on 16 vCPUs (AMD EPYC)."]}}